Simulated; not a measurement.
{"formula": "Zr2Rh3Pd3", "space_group": "Pmmm", "property": "relaxed structure and formation energy", "method": {"name": "r²SCAN", "program": "dft", "known_error": "On alloys and other crystals with few anions or none in our tests, it missed measured formation enthalpies by 0.05 eV per atom and volumes by 1.5% on average. Its competing phases and elements may have used any of our builds. Put on one zero, their energies agreed within 0.13 meV per atom in nine of ten, but about one magnetic run in fifty ended in another state."}, "notes": ["A learned potential took the relaxation's first steps, and DFT finished it. No distortion of lower symmetry was looked for, except any that an order of spins or orbitals brings, so the crystal may be unstable against one.", "The hull is built from a list of measured and predicted phases of these elements, in the same method. Most of those were relaxed by a learned potential and then loosely by DFT, which in a few left the potential's cell as it was.", "In our tests the cohesive energies of 22 transition metals missed by 0.4 eV per atom on average, and a compound carries its elements' errors in proportion.", "The states at the Fermi level are averaged over about 0.1 eV.", "A label such as Rh1 counts that element's sites, in the structure's order.", "The formation energy is relative to ω-Zr (lower in r²SCAN than its usual form), fcc Rh and fcc Pd (ferromagnetic in r²SCAN, unlike the real metal; the moments lower that metal by about 10 meV per Pd atom).", "Our list of phases has no other structure of this formula, so none was compared.", "The relaxed crystal is itself among the listed phases, one from the Materials Project.", "The calculation leaves out spin–orbit coupling, which is strong on Rh, and can change or remove the moments, and with them the order and any gap."], "caution": "Some of these results are doubtful; see the notes after them.", "values": {"formation_energy_eV_per_atom": -0.755, "energy_above_hull_meV_per_atom": 42, "cohesive_energy_eV_per_atom": 5.76, "band_gap_eV": 0.0, "states_at_fermi_level_per_eV_per_atom": 0.77, "unenhanced_sommerfeld_coefficient_mJ_per_K2_per_mol_of_atoms": 1.8, "density_g_per_cm3": 10.8, "volume_Å3_per_atom": 15.58, "magnetic_order": "ferromagnetic", "kind_of_order_is_decided_in_this_method": true, "net_moment_μB_per_formula_unit": 1.04, "dimensions_of_bonding": 3, "is_polar": false, "nearest_neighbours_Å": {"Zr–Rh": 2.76, "Rh–Pd": 2.78, "Pd–Pd": 2.79}, "neighbours": {"Zr": "6 Rh (2 at 2.76, 2 at 2.78 and 2 at 2.81 Å) and 6 Pd at 2.83 Å [cuboctahedron]", "Rh1": "4 Zr at 2.76 Å, 4 Pd at 2.80 Å and 4 Rh at 2.83 Å [cuboctahedron]", "Rh2": "4 Zr at 2.81 Å and 8 Pd (4 at 2.81 and 4 at 2.83 Å) [cuboctahedron]", "Rh3": "4 Pd at 2.78 Å, 4 Zr at 2.78 Å and 4 Rh at 2.83 Å [cuboctahedron]", "Pd1": "4 Pd at 2.79 Å, 4 Rh at 2.83 Å and 4 Zr at 2.83 Å [cuboctahedron]", "Pd2": "6 Rh (2 at 2.78, 2 at 2.80 and 2 at 2.81 Å), 2 Pd at 2.79 Å and 4 Zr at 2.83 Å [cuboctahedron]"}, "shortest_distances_of_other_pairs_Å": {"Zr–Zr": 3.83}, "lowest_mixture_of_other_formulas": [{"formula": "Zr2RhPd5", "space_group": "Pbam", "share_of_atoms": 0.6, "formation_energy_eV_per_atom": -0.835, "structure_is_from": "OQMD"}, {"formula": "ZrRh3", "space_group": "Pm-3m", "share_of_atoms": 0.4, "formation_energy_eV_per_atom": -0.74, "structure_is_from": "the Materials Project"}], "energy_above_that_mixture_meV_per_atom": 42}, "structure": {"cell": {"a": 3.966, "b": 4.029, "c": 7.8}, "sites": [["Zr", "2q", 0, 0, 0.2453], ["Rh", "1b", 0.5, 0, 0], ["Rh", "1d", 0.5, 0, 0.5], ["Rh", "1e", 0, 0.5, 0], ["Pd", "1g", 0, 0.5, 0.5], ["Pd", "2t", 0.5, 0.5, 0.2493]], "relaxed_in": "r²SCAN", "before_relaxation": {"source": "a calculated one from the Materials Project", "space_group": "Pmmm", "cell": {"a": 4.012, "b": 4.046, "c": 7.926}, "sites": [["Zr", "2q", 0, 0, 0.2466], ["Rh", "1b", 0.5, 0, 0], ["Rh", "1d", 0.5, 0, 0.5], ["Rh", "1e", 0, 0.5, 0], ["Pd", "1g", 0, 0.5, 0.5], ["Pd", "2t", 0.5, 0.5, 0.2494]]}}, "notes_on_the_results": {"notes": ["DFT often gives a metal weak moments that the real one lacks, so this one's may not be real."]}, "run_times": {"relaxation_and_ground_state": ["The learned potential PET-MAD, first guess at the structure, which DFT may not use (8 atoms): 12 s on 4 vCPUs (Intel Xeon).", "r²SCAN single point, 28 runs: from 5 s (8 atoms, 280 k-points, light settings) to 3.7 min (16 atoms, 336 k-points, spin-polarised) on 4 vCPUs, summing to 11 min.", "r²SCAN single point (8 atoms, 700 k-points, spin-polarised): 18 s on 16 vCPUs (Intel Xeon).", "r²SCAN relaxation, 3 runs (8 atoms): from 10 s (294 k-points, 5 steps) to 54 s (672 k-points, spin-polarised, 4 steps) on 4 vCPUs, summing to 83 s.", "r²SCAN relaxation (8 atoms, 700 k-points, spin-polarised, 4 steps): 4 s on one H100 GPU.", "r²SCAN relaxation (16 atoms, 336 k-points, spin-polarised, 4 steps): 80 s on 16 vCPUs (AMD EPYC).", "r²SCAN single point, 9 runs (16 atoms, spin-polarised, light settings): from 81 s (150 k-points) to 3.4 min (140 k-points) on 4 vCPUs, summing to 24 min.", "r²SCAN single point, 2 runs (16 atoms, spin-polarised, light settings): 41 s (150 k-points) and 60 s (160 k-points) on 16 vCPUs (AMD EPYC).", "r²SCAN single point with band energies (8 atoms, 672 k-points, bands at 296 k-points, spin-polarised): 4 s on one H100 GPU.", "Together these used 3.3 vCPU-hours and 8 s of an H100."]}}